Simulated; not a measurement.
{"material": "amorphous SiO₂/largely crystalline HfO₂ with an oxide layer of Zr", "family": "dipole layers between amorphous silica and largely crystalline hafnia", "design": {"dopant": "Zr", "codopant": null, "share": 50}, "added_cations_1e14_per_cm2": {"Zr": 7.26}, "method": "Learned potentials made this structure. NEP89 quenched the two films, and PET-MAD relaxed them, and then, with every mass set to 25 u, melted the middle of the stack at 5000 K, held it at 3200 K for 4.5 ps, cooled it to 1400 K in 9 ps and then to 100 K, and relaxed it. r²SCAN at 500 eV (PAW, Γ point, dipole correction) then relaxed it for up to 12 steps, towards 0.12 eV/Å. Atoms tagged 0 stayed where the potentials put them, and those tagged 2 moved as one body. The undoped stacks' and crystalline oxides' values were calculated beforehand in the DFT code, with the same PAW files. A threshold shift is the vacuum step of a blank, which is the same stack with a layer of HfO₂, less this stack's.", "check_against_measurements": "This method missed its check: for six elements, differences between mean shifts were 0.32 V off, where 0.25 was allowed and predicting no change gives 0.44. That supports a large change's direction, and not its size. The other quantities are unchecked. No measured shift was compared for Zr.", "limits": "There is no silicon channel, gate metal or fixed charge, and the layer was put at the interface by hand. The potentials have no explicit long-range electrostatics. PET-MAD's energies favour large dipoles more than r²SCAN's do, so it probably exaggerates differences between layers. The slab's free faces can set its gap. The melt's height is fixed by an assumed volume for each oxide, which the added thickness mostly repeats.", "note": "This is one small glass. Its step scatters from glass to glass by 0.6 to 1.2 V, depending on the layer, so only the mean of many is a prediction. A state's shares are as the DFT code divides it among the atoms, and another division would give other shares.", "zero_of_the_shifts": "The blank only adds HfO₂ to HfO₂, which should shift nothing, yet its vacuum step lies 0.26 ± 0.05 V from that of the stack with no layer, for an unknown cause. So the zero of these shifts is unsure by about that much, and those from the blank were mostly more negative than the measured ones. This layer's mean shift is negative from the blank and positive from the stack with no layer, so the calculation doesn't show which way it moves a threshold.", "threshold_shift_of_all_cells_V": {"mean": -0.075, "standard_error": 0.065, "cells": 125, "mean_from_the_stack_with_no_layer": 0.199}, "r2SCAN": {"vacuum_step_hafnia_less_silica_eV": -3.502, "slab_gap_eV": 2.083, "highest_filled_state_shares": {"O": 0.95, "Si": 0.05, "Hf": 0.0, "Zr": 0.0}, "lowest_empty_state_shares": {"O": 0.39, "Si": 0.0, "Hf": 0.61, "Zr": 0.0}, "threshold_shift_V": 2.357, "largest_force_left_eV_per_angstrom": 0.045, "dopants": {"Zr": {"effective_coordination_number": 4.75, "oxygen_bond_angstrom": 2.041, "share_of_its_oxygens_on_Si": 0.45, "share_of_its_oxygens_on_Hf": 0.41}}, "Si_O_Si_bridges": 41, "oxygens_on_one_Si": 15, "O_O_bonds": 0}, "structure_from_the_learned_potentials": {"cell_angstrom": [10.5, 10.5, 29.0], "elements": "O O O O O O O O O Si O O Si Si O Si Si Si O O O O O O O Si O O O O O Si O O O O O O O O O O Si Si Si O Si O O O Si O O O Si Si O O Si Si Si O Si O Si Si O O Si O Si Si O Hf O O Hf Hf Hf O O Hf Hf O O O O Hf O O O O Hf Hf Hf Hf Hf O O O O Hf Hf O O O Hf O Hf O O O Hf Hf O O Hf O O Hf O Hf O O O Hf Hf O O O O O O Hf O O O O O O O O O O Zr Zr Zr O O Zr O O O Zr O O O O O Zr O O O Zr O O O Zr", "tags": "011011101101010001010010001001110010000111001101111111010001000001001111211122121221111211221111112221122222122211212222221212211111221222121111111111111111111111111111", "positions_angstrom": [[2.528, 2.356, 7.666], [2.174, 9.202, 13.775], [9.383, 0.693, 10.288], [9.384, 2.866, 5.393], [0.404, 3.023, 12.326], [6.613, 1.852, 15.73], [8.41, 2.272, 12.211], [5.701, 1.542, 8.051], [4.769, 1.763, 10.397], [1.507, 8.064, 9.79], [9.777, 0.232, 5.662], [0.383, 7.043, 10.301], [1.121, 2.605, 8.44], [8.082, 1.332, 10.964], [4.651, 5.591, 5.123], [5.046, 5.304, 8.277], [5.757, 1.38, 6.438], [9.82, 9.768, 9.665], [10.267, 6.33, 7.478], [3.634, 1.46, 15.936], [6.161, 8.542, 7.78], [0.676, 4.146, 8.283], [5.813, 8.721, 10.418], [8.3, 8.687, 6.111], [2.06, 7.514, 8.263], [2.782, 2.344, 6.047], [1.294, 0.395, 11.961], [6.246, 7.569, 5.337], [6.214, 5.723, 7.245], [9.084, 8.65, 10.529], [0.929, 9.571, 9.573], [7.005, 4.937, 14.846], [2.756, 3.814, 5.359], [6.211, 10.37, 5.964], [6.068, 10.304, 14.087], [10.495, 1.789, 7.598], [9.468, 9.701, 8.117], [2.093, 6.323, 5.954], [4.251, 1.66, 5.825], [2.489, 8.484, 11.125], [1.247, 2.134, 9.955], [4.826, 7.677, 13.146], [6.706, 8.83, 6.283], [8.045, 3.649, 5.979], [2.35, 9.693, 12.232], [2.836, 2.444, 12.009], [3.29, 5.213, 5.942], [7.639, 7.052, 9.473], [1.689, 2.849, 14.906], [4.994, 6.604, 9.233], [1.343, 1.985, 11.548], [5.467, 3.993, 9.137], [7.31, 2.224, 9.87], [8.675, 6.59, 11.94], [1.117, 7.121, 6.992], [4.223, 1.693, 11.892], [1.428, 1.684, 5.398], [7.371, 4.934, 5.151], [9.78, 4.975, 8.244], [2.702, 2.759, 16.119], [6.162, 5.963, 5.64], [6.855, 2.518, 6.002], [9.676, 9.382, 6.546], [8.59, 4.231, 7.419], [10.389, 1.69, 5.966], [6.22, 7.724, 9.199], [3.717, 4.89, 7.472], [0.492, 8.458, 6.301], [8.987, 6.796, 13.496], [9.274, 5.349, 9.714], [5.807, 2.439, 9.355], [9.105, 6.924, 10.364], [3.581, 9.115, 23.877], [3.66, 4.286, 18.304], [0.126, 2.8, 19.568], [0.155, 5.51, 20.222], [1.832, 2.714, 23.447], [1.833, 7.963, 23.445], [0.12, 4.216, 18.075], [7.084, 6.674, 23.814], [5.257, 2.247, 12.961], [3.581, 5.299, 22.346], [5.332, 7.962, 23.445], [8.553, 2.902, 18.008], [8.959, 0.314, 18.141], [0.187, 8.027, 19.931], [7.078, 5.825, 20.12], [0.086, 0.05, 22.346], [8.572, 8.277, 18.623], [5.403, 3.117, 18.221], [0.08, 3.865, 23.87], [5.331, 9.43, 22.057], [1.854, 1.651, 19.668], [5.345, 1.761, 19.723], [5.162, 6.808, 19.81], [8.512, 2.783, 15.984], [7.018, 4.366, 18.473], [5.617, 8.435, 18.787], [0.083, 6.675, 23.813], [3.584, 1.425, 23.819], [1.833, 4.178, 22.055], [7.157, 9.665, 18.406], [3.619, 9.474, 18.573], [8.835, 9.433, 22.053], [1.835, 1.452, 21.865], [8.836, 6.704, 21.859], [8.832, 2.712, 23.44], [0.083, 9.117, 23.871], [8.836, 1.694, 19.705], [7.08, 3.863, 23.866], [5.329, 1.45, 21.859], [7.084, 1.423, 23.81], [9.037, 6.721, 19.794], [1.826, 6.809, 19.68], [5.332, 6.701, 21.862], [1.97, 2.779, 17.681], [5.331, 2.713, 23.44], [8.832, 4.182, 22.052], [8.838, 1.454, 21.857], [0.082, 5.298, 22.345], [1.835, 6.7, 21.862], [7.083, 0.047, 22.344], [0.059, 0.32, 20.195], [3.582, 3.866, 23.873], [3.547, 5.514, 20.166], [7.082, 5.299, 22.345], [3.582, 0.048, 22.351], [5.275, 5.615, 18.219], [7.121, 9.569, 16.414], [3.511, 2.825, 19.817], [3.658, 0.316, 20.175], [1.785, 5.379, 18.212], [1.835, 9.427, 22.053], [8.834, 7.965, 23.442], [7.114, 0.318, 20.14], [3.582, 6.674, 23.817], [0.083, 1.424, 23.817], [5.33, 4.18, 22.051], [3.475, 8.024, 19.985], [7.083, 9.115, 23.87], [7.124, 2.907, 20.033], [3.552, 4.131, 16.311], [8.958, 5.412, 18.305], [1.863, 0.158, 18.33], [5.296, 0.388, 15.907], [3.925, 6.133, 14.05], [8.866, 9.654, 15.38], [10.193, 3.886, 16.155], [5.344, 0.396, 18.121], [0.877, 4.274, 13.765], [0.092, 9.238, 16.355], [7.252, 4.535, 16.426], [7.707, 6.315, 14.413], [5.634, 9.237, 12.259], [3.89, 0.008, 12.155], [1.895, 8.199, 18.004], [5.474, 4.992, 14.436], [2.511, 5.157, 13.162], [7.825, 3.648, 14.231], [7.069, 1.659, 13.532], [10.271, 5.944, 13.963], [8.914, 1.061, 14.868], [7.084, 0.277, 11.785], [0.118, 9.484, 18.522], [9.064, 8.396, 13.916], [2.744, 6.876, 15.473], [3.835, 9.336, 16.503], [2.11, 8.637, 15.732]]}, "structure_after_r2SCAN": {"cell_angstrom": [10.5, 10.5, 29.0], "elements": "O O O O O O O O O Si O O Si Si O Si Si Si O O O O O O O Si O O O O O Si O O O O O O O O O O Si Si Si O Si O O O Si O O O Si Si O O Si Si Si O Si O Si Si O O Si O Si Si O Hf O O Hf Hf Hf O O Hf Hf O O O O Hf O O O O Hf Hf Hf Hf Hf O O O O Hf Hf O O O Hf O Hf O O O Hf Hf O O Hf O O Hf O Hf O O O Hf Hf O O O O O O Hf O O O O O O O O O O Zr Zr Zr O O Zr O O O Zr O O O O O Zr O O O Zr O O O Zr", "tags": "011011101101010001010010001001110010000111001101111111010001000001001111211122121221111211221111112221122222122211212222221212211111221222121111111111111111111111111111", "positions_angstrom": [[2.528, 2.356, 7.666], [2.497, 9.169, 13.749], [9.525, 0.718, 10.268], [9.384, 2.866, 5.393], [0.605, 2.936, 12.426], [7.096, 1.852, 15.644], [8.513, 2.44, 12.038], [5.701, 1.542, 8.051], [5.016, 1.78, 10.454], [1.563, 8.063, 9.78], [9.777, 0.232, 5.662], [0.433, 7.068, 10.32], [1.121, 2.605, 8.44], [8.221, 1.439, 10.822], [4.651, 5.591, 5.123], [5.046, 5.304, 8.277], [5.757, 1.38, 6.438], [9.876, 9.766, 9.648], [10.267, 6.33, 7.478], [4.13, 1.359, 15.922], [6.161, 8.542, 7.78], [0.676, 4.146, 8.283], [5.875, 8.752, 10.37], [8.3, 8.687, 6.111], [2.06, 7.514, 8.263], [2.782, 2.344, 6.047], [1.488, 0.352, 11.968], [6.246, 7.569, 5.337], [6.214, 5.723, 7.245], [9.125, 8.668, 10.53], [0.981, 9.566, 9.567], [7.495, 4.977, 14.832], [2.756, 3.814, 5.359], [6.211, 10.37, 5.964], [6.473, 10.293, 14.027], [10.495, 1.789, 7.598], [9.468, 9.701, 8.117], [2.093, 6.323, 5.954], [4.251, 1.66, 5.825], [2.603, 8.472, 11.078], [1.306, 2.149, 9.967], [5.144, 7.704, 13.092], [6.706, 8.83, 6.283], [8.045, 3.649, 5.979], [2.571, 9.665, 12.194], [3.011, 2.408, 11.963], [3.29, 5.213, 5.942], [7.668, 7.056, 9.499], [2.219, 2.79, 14.833], [5.013, 6.604, 9.245], [1.506, 1.941, 11.539], [5.499, 4.007, 9.141], [7.468, 2.276, 9.687], [8.792, 6.608, 11.958], [1.117, 7.121, 6.992], [4.413, 1.676, 11.911], [1.428, 1.684, 5.398], [7.371, 4.934, 5.151], [9.78, 4.975, 8.244], [3.231, 2.684, 16.035], [6.162, 5.963, 5.64], [6.855, 2.518, 6.002], [9.676, 9.382, 6.546], [8.59, 4.231, 7.419], [10.389, 1.69, 5.966], [6.252, 7.705, 9.173], [3.717, 4.89, 7.472], [0.492, 8.458, 6.301], [9.391, 6.794, 13.425], [9.315, 5.356, 9.725], [5.916, 2.472, 9.309], [9.162, 6.931, 10.356], [4.206, 9.112, 23.798], [4.269, 4.243, 18.21], [0.71, 2.782, 19.49], [0.768, 5.496, 20.17], [2.456, 2.712, 23.368], [2.457, 7.961, 23.366], [0.701, 4.138, 17.917], [7.708, 6.672, 23.734], [5.433, 2.196, 13.031], [4.206, 5.297, 22.267], [5.957, 7.96, 23.366], [9.157, 2.86, 17.886], [9.562, 0.29, 18.084], [0.795, 7.992, 19.857], [7.693, 5.799, 20.052], [0.71, 0.047, 22.267], [9.174, 8.255, 18.572], [6.012, 3.078, 18.165], [0.704, 3.862, 23.791], [5.955, 9.427, 21.978], [2.43, 1.62, 19.574], [5.945, 1.716, 19.64], [5.773, 6.775, 19.724], [9.01, 2.763, 15.836], [7.629, 4.335, 18.406], [6.245, 8.404, 18.736], [0.707, 6.673, 23.734], [4.208, 1.422, 23.74], [2.457, 4.176, 21.976], [7.769, 9.639, 18.308], [4.225, 9.43, 18.5], [9.459, 9.431, 21.974], [2.459, 1.45, 21.786], [9.46, 6.702, 21.78], [9.456, 2.71, 23.361], [0.708, 9.114, 23.792], [9.441, 1.674, 19.611], [7.704, 3.86, 23.787], [5.953, 1.448, 21.78], [7.708, 1.421, 23.731], [9.649, 6.687, 19.711], [2.423, 6.761, 19.582], [5.956, 6.699, 21.782], [2.471, 2.723, 17.587], [5.955, 2.711, 23.361], [9.456, 4.179, 21.973], [9.462, 1.451, 21.778], [0.706, 5.296, 22.266], [2.459, 6.698, 21.783], [7.707, 0.044, 22.265], [0.672, 0.298, 20.124], [4.207, 3.863, 23.794], [4.154, 5.48, 20.091], [7.706, 5.296, 22.266], [4.207, 0.045, 22.272], [5.868, 5.578, 18.15], [7.734, 9.59, 16.322], [4.09, 2.781, 19.704], [4.278, 0.283, 20.11], [2.364, 5.317, 18.132], [2.46, 9.425, 21.974], [9.458, 7.963, 23.362], [7.722, 0.29, 20.065], [4.206, 6.671, 23.738], [0.707, 1.421, 23.738], [5.954, 4.177, 21.972], [4.079, 7.976, 19.888], [7.707, 9.112, 23.791], [7.745, 2.879, 19.957], [4.119, 4.033, 16.244], [9.572, 5.369, 18.238], [2.473, 0.11, 18.269], [5.826, 0.333, 15.849], [4.359, 6.085, 13.93], [9.454, 9.674, 15.244], [10.714, 3.888, 15.994], [5.942, 0.352, 18.058], [1.295, 4.225, 13.733], [0.64, 9.228, 16.302], [7.764, 4.512, 16.39], [8.241, 6.363, 14.526], [5.916, 9.278, 12.184], [4.108, -0.016, 12.13], [2.473, 8.152, 17.931], [5.97, 5.052, 14.408], [2.954, 5.058, 13.091], [8.277, 3.685, 14.171], [7.33, 1.737, 13.434], [10.704, 5.924, 13.751], [9.399, 1.076, 14.73], [7.261, 0.386, 11.693], [0.711, 9.444, 18.448], [9.587, 8.396, 13.811], [3.189, 6.814, 15.377], [4.424, 9.249, 16.444], [2.646, 8.6, 15.68]]}, "run_times": ["melt and quench of 2 cells with the learned potential PET-MAD, 64 runs (168 atoms): 2,068 to 5,684 s each on 4 vCPUs (AMD EPYC, Intel Xeon).", "r²SCAN relaxation, 127 runs (168 atoms): 86 to 1,013 s each on 16 vCPUs (AMD EPYC, Intel Xeon).", "HSE06 single point, 4 runs (168 atoms): 453 to 601 s each on 16 vCPUs (AMD EPYC)."]}